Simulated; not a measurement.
{"formula": "Ba2BiInSe5", "space_group": "Cmc2_1", "property": "relaxed structure and ground state", "method": {"name": "r²SCAN", "program": "VASP 6.6.1", "in_general": "The crystal is relaxed with density functional theory in VASP, a plane-wave PAW code, using r²SCAN, a meta-GGA functional, with spin. DFT starts from a learned potential's guess (PET-MAD or PET-OMat) where that lies near the starting structure, and from the starting structure too where the guess goes far. A few collinear magnetic orders are tried wherever a moment survives, and the relaxation keeps the starting symmetry unless such an order lowers it. All this is at 0 K, for perfectly ordered crystals, without zero-point energy, spin–orbit coupling, a Hubbard U or long-range dispersion forces. VASP gives the energies, forces and stresses, and our own optimiser moves the atoms and the cell, with the stress corrected for the finite cutoff.", "caveats": ["Spin–orbit coupling, which is left out, may narrow or close this gap. In our tests on 266 insulators with bismuth, pooled over methods from PBE and r²SCAN to hybrids and G₀W₀, it took 0.45 eV off the gap in the median, and up to 1.7."]}, "values": {"volume_Å3_per_atom": 31.08, "density_g_per_cm3": 5.9, "formation_energy_eV_per_atom": -1.443, "cohesive_energy_eV_per_atom": 3.82, "band_gap_eV": 1.45, "least_direct_gap_eV": 1.69, "magnetic_order": "none"}, "structure": {"cell": {"a": 4.342, "b": 19.302, "c": 13.35}, "sites": [["Ba", "4a", 0, 0.1134, 0], ["Ba", "4a", 0, 0.1286, 0.3736], ["Bi", "4a", 0, 0.2166, 0.6621], ["In", "4a", 0, 0.4415, 0.2432], ["Se", "4a", 0, 0.0444, 0.633], ["Se", "4a", 0, 0.2842, 0.0173], ["Se", "4a", 0, 0.3133, 0.3174], ["Se", "4a", 0, 0.357, 0.6843], ["Se", "4a", 0, 0.4963, 0.9119]], "relaxed_in": "r²SCAN", "starting_structure": "a measured one from the Crystallography Open Database", "before_relaxation": {"space_group": "Cmc2_1", "cell": {"a": 4.328, "b": 19.117, "c": 13.181}, "sites": [["Ba", "4a", 0, 0.1128, 0], ["Ba", "4a", 0, 0.1284, 0.3758], ["Bi", "4a", 0, 0.218, 0.6638], ["In", "4a", 0, 0.4408, 0.2426], ["Se", "4a", 0, 0.0444, 0.6325], ["Se", "4a", 0, 0.2837, 0.0185], ["Se", "4a", 0, 0.3123, 0.321], ["Se", "4a", 0, 0.3587, 0.6855], ["Se", "4a", 0, 0.4965, 0.9127]]}}, "measured": ["Measured at an unlisted temperature: a = 4.328 Å, b = 19.117 Å and c = 13.181 Å (Lin et al., Journal of Materials Chemistry, 2012; COD 7215114). The relaxed volume is 2.6% larger. In the measured cell, the relaxed fractional coordinates put every atom within 0.04 Å of its measured place."], "notes_on_the_results": {"notes": ["Relaxed Ba₂BiInSe₅: space group Cmc2_1, 18 atoms in the primitive cell, 31.08 Å³ per atom, 5.90 g/cm³", "Neighbours: Ba1 and Ba2 have 8 Se at 3.28 to 3.83 Å. Bi has 6 Se at 2.73 to 3.35 Å [BiSe₆ octahedron, uneven bonds, angles 84 to 97°]. In has 4 Se (1 at 2.55, 2 at 2.64 and 1 at 2.66 Å) [InSe₄ tetrahedron, angles 96 to 116°]. Se1 has 2 In at 2.64 Å (111° apart), 1 Bi at 3.35 Å and 2 Ba at 3.53 and 3.83 Å. Se2 has 2 Bi at 2.91 Å (97° apart) and 3 Ba (1 at 3.30 and 2 at 3.35 Å). Se3 has 1 In at 2.66 Å, 2 Bi at 3.06 Å and 3 Ba (2 at 3.56 and 1 at 3.64 Å). Se4 has 1 Bi at 2.73 Å and 4 Ba (2 at 3.33 and 2 at 3.34 Å). Se5 has 1 In at 2.55 Å and 4 Ba (2 at 3.28 and 2 at 3.35 Å). The shortest Bi–In distance is 3.90 Å.", "Formation energy: −1.443 eV per atom, from bcc Ba (space group Im-3m), rhombohedral Bi (space group R-3m), tetragonal In (space group I4/mmm) and trigonal Se (space group P3_121).", "Magnetism: no moments survive from a start with parallel spins.", "Band gap (r²SCAN): 1.45 eV, indirect, from a point near k = (0.27, 0.94, 0) to Γ. The least direct gap is 1.69 eV, at Γ. Spin–orbit coupling, which is left out, may narrow or close this gap. In our tests on 266 insulators with bismuth, pooled over methods from PBE and r²SCAN to hybrids and G₀W₀, it took 0.45 eV off the gap in the median, and up to 1.7. Here k is in the reciprocal axes of the conventional cell."]}, "run_times": {"this_calculation": ["VASP, r²SCAN single point (18 atoms, 10 k-points, spin-polarised, light settings): 6.3 min on 4 vCPUs (AMD EPYC).", "VASP, r²SCAN single point (18 atoms, 40 k-points): 4.2 min on 16 vCPUs (Intel Xeon).", "The learned potential PET-OMat, finite-difference Hessian to precondition DFT's relaxation (18 atoms): 11 s on 4 vCPUs (AMD EPYC).", "VASP, r²SCAN relaxation (18 atoms, 10 k-points, 3 steps): 5.0 min on 16 vCPUs (Intel Xeon).", "VASP, r²SCAN single point with band energies (18 atoms, 20 k-points, bands at 87 k-points): 19 min on 16 vCPUs (Intel Xeon).", "Together these used 7.9 vCPU-hours."]}}